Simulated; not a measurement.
{"formula": "PbLuCuSe3", "space_group": "Cmcm", "property": "Bader charges", "method": {"name": "r²SCAN, with Bader's analysis of the density", "program": "our DFT code", "known_error": "In our tests on over 100 crystals, our DFT code's and VASP's mean charges of an element differed by 0.01 e in the median, and by about 0.3 e at most, in perchlorates, where our DFT code's match a calculation with all the electrons."}, "notes": ["A Bader charge is not an oxidation state: in a salt it's usually smaller, and in an alloy it also counts how the atoms share the space.", "Our own script averages the atoms' charges, and gives any maximum of the density on a bond between two like atoms of a non-metal or metalloid to those atoms.", "The values leave out spin–orbit coupling.", "The remaining notes are on the crystal's structure and ground state.", "r²SCAN puts Cu's and Ag's filled d levels too high, so such a compound's gap is typically 0.6 to 1.1 eV too narrow, and can close.", "With spin–orbit coupling a gap in r²SCAN is usually too narrow, so it needn't be nearer the real one than the gap without."], "values": {"mean_charges_e": {"Pb": 1.07, "Lu": 1.9, "Cu": 0.3, "Se": -1.09}, "mean_basin_volumes_Å3": {"Pb": 24.6, "Lu": 14.3, "Cu": 13.9, "Se": 29.5}}, "structure": {"cell": {"a": 4.012, "b": 13.524, "c": 10.418}, "sites": [["Pb", "4c", 0, 0.2432, 0.25], ["Lu", "4a", 0, 0, 0], ["Cu", "4c", 0, 0.5311, 0.25], ["Se", "4c", 0, 0.922, 0.25], ["Se", "8f", 0, 0.362, 0.5622]], "relaxed_in": "r²SCAN", "starting_structure": "a calculated one from the Materials Project"}, "ground_state": {"method": "r²SCAN", "program": "our DFT code", "energy_above_hull_meV_per_atom": 0, "magnetic_order": "none"}, "run_times": {"this_property": ["Our DFT code, r²SCAN single point with Bader charges (12 atoms, 144 k-points): 36 s on 4 vCPUs (AMD EPYC)."]}}